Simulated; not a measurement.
{"material": "amorphous Ni₅₄Ti₂₇Mo₁₉", "nominal_atomic_percent": {"Mo": 19.0, "Ni": 54.0, "Ti": 27.0}, "how_its_cells_were_made": "The learned potential PET-MAD-S 1.6 cooled 6 melts of about 100 atoms (starting temperature 1700 to 2000 K) at 13 to 15 K/ps, with its pressure corrected to DFT's, to 45% of their starting temperature, and then to 300 K in a few ps. VASP, in r²SCAN at one k-point, without spin, then relaxed each glass's atoms and volume at 0 K. So fast a quench leaves more disorder than a real glass has, and the composition may really crystallise or unmix.", "cell": "Number 3 of 6. One cell's values scatter about the glass's.", "atoms_in_the_cell": {"Mo": 19, "Ni": 54, "Ti": 27}, "structure": {"method": "A learned potential's quench, relaxed in r²SCAN by VASP.", "cubic_cell_side_angstrom": 10.939, "positions_angstrom": {"Mo": [[3.18, 10.54, 5.13], [7.36, 4.3, 3.2], [9.23, 2.41, 3.53], [1.42, 8.77, 5.49], [1.92, 7.35, 9.75], [10.09, 6.45, 8.81], [6.83, 4.72, 0.37], [6.17, 8.86, 2.35], [4.35, 6.49, 9.91], [5.1, 5.92, 1.73], [6.37, 7.64, 0.19], [8.35, 10.78, 2.96], [8.45, 0.65, 5.31], [7.95, 5.81, 5.25], [7.85, 10.42, 0.53], [9.45, 4.44, 1.84], [8.19, 7.65, 7.03], [10.87, 8.68, 7.96], [1.49, 6.66, 7.13]], "Ni": [[10.27, 7.02, 5.83], [5.82, 6.71, 4.12], [7.23, 9.93, 6.69], [3.63, 0.39, 9.56], [9.21, 2.62, 7.83], [6.66, 1.99, 3.88], [0.63, 2.78, 3.14], [3.86, 10.31, 2.5], [3.51, 6.5, 5.35], [10.13, 10.48, 10.27], [9.72, 9.52, 5.87], [6.08, 8.22, 8.32], [10.68, 9.91, 1.66], [3.55, 8.06, 1.01], [8.33, 1.32, 9.89], [8.09, 3.22, 5.61], [0.91, 5.05, 2.5], [5.99, 0.59, 2.1], [5.36, 3.17, 2.08], [4.78, 10.39, 7.45], [4.14, 8.9, 9.59], [5.99, 10.4, 4.3], [0.7, 0.07, 6.49], [8.26, 4.82, 7.45], [3.82, 7.41, 7.63], [3.12, 5.94, 2.95], [1.82, 0.89, 2.26], [1.79, 4.14, 6.66], [9.77, 6.33, 3.44], [3.87, 1.39, 0.99], [6.15, 3.71, 6.86], [2.6, 5.61, 0.66], [10.47, 8.59, 3.71], [0.1, 5.88, 0.27], [7.55, 6.55, 2.34], [5.89, 1.6, 10.68], [2.86, 1.01, 7.28], [2.97, 3.1, 8.64], [8.71, 6.39, 10.93], [5.22, 4.36, 9.08], [1.12, 0.11, 8.98], [1.24, 6.62, 4.31], [7.26, 1.4, 7.55], [3.85, 2.86, 6.11], [2.76, 3.4, 2.06], [7.23, 3.24, 9.18], [10.59, 1.95, 9.87], [0.66, 3.58, 0.65], [2.51, 4.26, 4.4], [10.67, 8.22, 10.71], [1.74, 9.52, 2.91], [10.56, 4.55, 7.35], [10.43, 2.27, 5.77], [5.87, 6.3, 6.57]], "Ti": [[1.81, 2.0, 5.13], [4.93, 10.18, 0.4], [4.06, 1.66, 3.45], [5.03, 2.04, 8.41], [0.07, 0.06, 4.01], [1.83, 9.88, 0.16], [0.76, 2.3, 7.86], [9.4, 4.04, 9.96], [1.95, 1.84, 10.65], [1.1, 7.46, 1.88], [3.67, 8.15, 3.54], [7.94, 8.38, 4.4], [5.07, 4.33, 4.54], [1.44, 4.76, 9.4], [10.84, 4.61, 4.87], [3.94, 4.99, 7.24], [9.06, 8.16, 1.64], [2.55, 9.54, 7.84], [9.55, 0.16, 7.97], [8.47, 8.62, 9.56], [10.37, 1.34, 1.26], [5.22, 8.55, 5.87], [4.09, 3.7, 0.03], [5.58, 1.19, 5.86], [6.49, 10.54, 9.11], [7.67, 2.25, 1.24], [7.05, 6.02, 8.97]]}}, "density": {"method": "The volume that VASP's r²SCAN gave after the learned potential's quench.", "known_error": "Against 31 measured amorphous metals it was 3% high on average, and its root-mean-square error in a change was 9%.", "g_per_cm3": 7.97}, "resistivity": {"method": "Calculated by the Kubo–Greenwood formula, in r²SCAN without spin, by our plane-wave PAW DFT code, at 500 eV on a shifted 3×3×3 mesh. The formula's delta function is broadened to a half-width of 0.1 eV at 1/e of its height. The conductivity is averaged over the axes. The structure is VASP's relaxed one, with no thermal motion, so the temperature enters only by the Fermi function. Spin–orbit coupling, localisation beyond the cell, and a real sample's impurities, voids and surfaces are left out.", "known_error": "It narrowly missed our bar on 93 measured amorphous metals with under 40% of Mn, Fe and Co. It was about 10% low on average, and the root-mean-square error of the logarithm was 26% (32% among films), against 53% for one constant. By a split made afterwards, the 71 that are based on transition metals give 21% against 28%, with 83% of clearly different pairs in the right order, where our bar is 85%. All ten that measure over 300 µΩ cm came out at 0.4 to 0.7 of that. Only one of the 93 held nitrogen, and none was a boride or phosphide of an early transition metal.", "cautions": ["Some of these results are doubtful; see the notes after them."], "at_300_k_microohm_cm": 173.0, "at_other_broadenings_microohm_cm": {"0.05 eV": 176.0, "0.2 eV": 161.0, "0.4 eV": 151.0}, "notes_on_the_results": {"cautions": ["In this cell, the program found no broadening at which the conductivity is level at 300 K.", "Among the checked alloys that were calculated at 100 to 200 µΩ cm, one constant did as well as this method (22%), so a small difference from another such alloy may not be real."]}}, "density_of_states": {"method": "Our sums over the same levels, in r²SCAN without spin, by our plane-wave PAW DFT code, each broadened by exp(−x²/s²) with s = 0.15 eV, and counting both spins.", "known_error": "It wasn't checked against measurements. A measured Sommerfeld coefficient is larger than the bare one, by the electrons' coupling to vibrations and spins.", "at_the_fermi_level_per_ev_and_atom": 0.84}, "run_times": ["r²SCAN ground state and Kubo–Greenwood sums in our DFT code (100 atoms): 281 s on 16 vCPUs (AMD EPYC)."]}